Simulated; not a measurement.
{"formula": "TbHoO2Br2", "space_group": "P4mm", "property": "refractive index and optical absorption", "method": {"name": "r²SCAN+rVV10 by independent particles, moved to HSE06's gap, without excitons, local fields, phonons or spin–orbit coupling", "program": "our DFT code", "known_error": "We have no test with 4f electrons held in the core, and in our tests on 54 other crystals with direct gaps over 1.2 eV, it missed the refractive index measured below the gap by 3% on average."}, "notes": ["Local fields would lower the index and the absorption most for light polarised perpendicular to its layers. In our tests on four layered semiconductors, that index less the one within the layers was 0.2 to 0.6 too high, so a large birefringence may be half the real one, and a small one many times too small or of the wrong sign. The 4f electrons of Tb and Ho are held in the core, so every transition from or to them is missing, and the real crystal can absorb light below these onsets.", "The remaining notes are on the crystal's structure and ground state.", "Tb and Ho are calculated as trivalent, with their 4f electrons held in the core, so those moments and levels are left out. Their PAW files are pslibrary's, regenerated with an added f projector that was set by agreement with VASP.", "Tb's filled 4f level can really lie above the anions' bands, and narrow the gap greatly.", "The gap in r²SCAN+rVV10 is usually too narrow, unless a real 4f level lies inside it."], "structure": {"cell": {"a": 3.818, "c": 8.205}, "sites": [["Tb", "1a", 0, 0, 0], ["Ho", "1b", 0.5, 0.5, 0.2759], ["O", "2c", 0.5, 0, 0.1408], ["Br", "1a", 0, 0, 0.4738], ["Br", "1b", 0.5, 0.5, 0.8036]], "relaxed_in": "r²SCAN+rVV10", "starting_structure": "a calculated one from the Open Quantum Materials Database"}, "values": {"refractive_index_at_long_wavelengths": 1.99, "electronic_permittivity": 3.97, "refractive_index_at_589_nm": 2.03, "refractive_index_at_589_nm_by_polarisation": {"across c": 2.06, "along c": 1.96}, "birefringence_at_long_wavelengths": 0.094, "birefringence_at_589_nm": 0.101, "abbe_number": 38, "onset_of_direct_absorption_at_1_per_μm_eV": 6.06, "onset_above_band_gap_eV": 0.49, "onset_of_direct_absorption_at_10_per_μm_eV": 6.5, "direct_absorption_at_589_nm_per_μm": 0, "efficiency_of_an_ideal_solar_cell_0.5_μm_thick_by_direct_absorption_percent": 0.0}, "ground_state": {"method": "r²SCAN+rVV10", "program": "our DFT code", "energy_above_hull_meV_per_atom": 1, "magnetic_order_without_4f_moments": "none"}, "notes_on_the_results": {"notes": ["Every transition is moved up by 0.73 eV, which makes the least direct gap 5.57 eV, as in HSE06. That is also its band gap.", "The transition across r²SCAN+rVV10's least direct gap, at Γ, is weak: its Kane energy 2|p|²/m is 0.05 eV, as a mean over polarisations (0.00 across c and 0.15 along c). The first transition at that point whose mean Kane energy is 1 eV or more lies 0.41 eV higher.", "Direct absorption that is under 1 per μm, but can still matter in a thick piece, begins at the least direct gap of 5.57 eV.", "Some polarisation reaches 1 per μm at 5.98 eV, and at 6.07 eV all of them do, a spread of 0.09 eV. By axis, it is first reached at 6.07 eV across c and 5.98 eV along c.", "Up to 13 eV, the mean ε₂, smoothed by 0.1 eV, has peaks of 6.8 at 7.4 eV, 7.7 at 8.7 eV and 7.9 at 9.5 eV.", "The onsets share the error of HSE06's gap. In our tests on crystals other than halides to which it gave 4 to 6 eV, HSE06 missed 14 measured band gaps by 0.4 eV on average, nearly always too narrow, and 28 edges of absorption by as much, either way."]}, "run_times": {"this_property": ["Our DFT code, HSE06 single point with band energies (6 atoms, 75 k-points, bands at 3 k-points): 30 s on 16 vCPUs (Intel Xeon).", "Our DFT code, r²SCAN+rVV10 single point with independent-particle optics (6 atoms, 128 k-points, 58 bands, k·p interpolation between the k-points): 14 s on 4 vCPUs (AMD EPYC).", "Our DFT code, r²SCAN+rVV10 single point with independent-particle optics (6 atoms, 128 k-points, 1 k-point for the optics, 25 empty bands): 6 s on 4 vCPUs (AMD EPYC).", "Together these used 9.3 vCPU-minutes."]}}